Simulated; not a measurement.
{"formula": "K4ZnP2S8", "space_group": "P-1", "property": "spin–orbit splittings at the band edges", "method": {"name": "r²SCAN with spin–orbit coupling", "program": "dft", "known_error": "In our tests on 11 semiconductors with no atom heavier than tellurium, r²SCAN's split-off energies were typically 5% under the measured ones (in Carrier and Wei, arXiv:cond-mat/0403409), while its gaps are usually too narrow, and its spin splittings have had only one test against measurement (Sakano et al., arXiv:1205.3005)."}, "notes": ["The bands, and so the gap, were made self-consistent with spin–orbit coupling, with no atom moved.", "The crystal has an inversion, which with time reversal keeps every level twofold, so no band's spins are split.", "Coordinates of k are in the reciprocal axes of the conventional cell.", "The remaining notes are on the crystal's structure and ground state.", "The gap in r²SCAN+rVV10 is typically 20 to 30% too narrow, by our tests."], "values": {"r²SCAN_gap_without_the_coupling_eV": 2.77, "r²SCAN_gap_with_the_coupling_eV": 2.76, "valence_top_at": "near k = (0.08, 0, 0.08)", "conduction_bottom_at": "near k = (0.33, −0.27, 0)", "valence_spin_splitting_meV": 0, "valence_spin_splitting_coefficient_α_eV_Å": 0, "conduction_spin_splitting_meV": 0, "conduction_spin_splitting_coefficient_α_eV_Å": 0}, "structure": {"cell": {"a": 6.414, "b": 6.659, "c": 9.035, "alpha": 89.37, "beta": 80.56, "gamma": 83.52}, "sites": [["K", "2i", 0.2393, 0.7818, 0.531], ["K", "2i", 0.3247, 0.3408, 0.1487], ["Zn", "1a", 0, 0, 0], ["P", "2i", 0.1598, 0.2794, 0.7431], ["S", "2i", 0.1454, 0.8051, 0.2018], ["S", "2i", 0.1896, 0.5518, 0.8292], ["S", "2i", 0.2538, 0.2643, 0.5178], ["S", "2i", 0.3279, 0.0584, 0.858]], "relaxed_in": "r²SCAN+rVV10", "starting_structure": "a calculated one from the Open Quantum Materials Database"}, "ground_state": {"method": "r²SCAN+rVV10", "program": "dft", "energy_above_hull_meV_per_atom": 30, "magnetic_order": "none"}, "notes_on_the_results": {"notes": ["Without the coupling, neither edge is a threefold level that lies clear of the other bands, so no split-off energy is given."]}, "run_times": {"this_property": ["r²SCAN single point (15 atoms, 24 k-points): 11 s on 4 vCPUs (Intel Xeon).", "r²SCAN single point (15 atoms, 112 k-points): 20 s on 16 vCPUs (Intel Xeon).", "r²SCAN single point with band energies, 3 runs (15 atoms, 24 k-points): from 6 s (bands at 113 k-points) to 7 s (bands at 45 k-points) on 16 vCPUs, summing to 20 s.", "r²SCAN+SOC single point with band energies (15 atoms, 24 k-points, with a search for the band edges over many further k-points): 13 s on 16 vCPUs (Intel Xeon).", "Together these used 15 vCPU-minutes."]}}